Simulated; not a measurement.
{"series": "Al–S pairs in conductors", "what_changes": "the host", "about": "These values are gathered from the members' own records, and the series may have further members that aren't given here. A pair of members is compared in the methods that have both. The methods disagree on it if two put it in opposite orders, each by more than any stated margin, and it's otherwise too close to tell if one is within that margin. Signs are counted likewise. A percentage is null where the mean size is within the margin. Agreement between methods doesn't show that they're right.", "quantities": [{"quantity": "the greatest binding energy among the forms calculated, positive where the two attract, in eV", "methods_and_checks": ["Plane-wave PAW DFT in VASP 6.6.1, at 0 K and with no zero-point energy, in one periodic supercell of the ideal crystal. The learned potential PET-MAD proposed starts, and r²SCAN relaxed them. PBEsol and RPBE are single points on those structures, scaled to each one's own volume, and might themselves prefer others. All three share r²SCAN's corrections for a denser k-mesh and for elastic images. Against five measured pairs of substitutional metals in Cu and Ag, r²SCAN's mean error is 0.03 eV (29%), and it missed our mark on their differences, so close members may be out of order. It binds six measured pairs with interstitial guests in Nb and Ta 8 to 80% too weakly, which met our mark for two interstitials, and missed it for an interstitial with a substitutional guest. Compounds haven't been checked. In three tests in Al and Cu, a larger cell moved r²SCAN's values by 0.001 to 0.08 eV (2 to 60%)."], "members": [{"member": "Cu, with Al (in place of Cu) and S (in place of Cu)", "note": "r²SCAN's are 5.13 Å apart.", "r²SCAN": 0.014, "PBEsol": 0.015, "RPBE": 0.025}, {"member": "Mo, with Al (in place of Mo) and S (in place of Mo)", "note": "r²SCAN's are 5.11 Å apart. Its own record lists doubts.", "r²SCAN": 0.032, "PBEsol": 0.032, "RPBE": 0.025}, {"member": "Ru, with Al (in place of Ru) and S (in place of Ru)", "note": "r²SCAN's are 3.02 Å apart. Its own record lists doubts.", "r²SCAN": 0.297, "PBEsol": 0.334, "RPBE": 0.297}], "agreement": {"margin": 0.02, "all methods": {"on_each_member's_sign": {"agree": 2, "disagree": 0, "too_close_to_tell": 1}, "on_each_pair's_order": {"agree": 2, "disagree": 0, "too_close_to_tell": 1}}, "PBEsol against r²SCAN": {"on_each_member's_sign": {"agree": 2, "disagree": 0, "too_close_to_tell": 1}, "on_each_pair's_order": {"agree": 2, "disagree": 0, "too_close_to_tell": 1}, "mean_difference": 0.0127, "mean_absolute_difference_as_percent_of_the_mean_size": 11.1, "mean_absolute_difference_in_changes_between_members_as_percent_of_their_mean_size": 13.1}, "RPBE against r²SCAN": {"on_each_member's_sign": {"agree": 2, "disagree": 0, "too_close_to_tell": 1}, "on_each_pair's_order": {"agree": 2, "disagree": 0, "too_close_to_tell": 1}, "mean_difference": 0.00133, "mean_absolute_difference_as_percent_of_the_mean_size": 5.2, "mean_absolute_difference_in_changes_between_members_as_percent_of_their_mean_size": 6.4}}}, {"quantity": "the binding energy of the closest form calculated (r²SCAN's lowest of any within 0.15 Å of the least distance), positive where the two attract, in eV", "methods_and_checks": ["Plane-wave PAW DFT in VASP 6.6.1, at 0 K and with no zero-point energy, in one periodic supercell of the ideal crystal. The learned potential PET-MAD proposed starts, and r²SCAN relaxed them. PBEsol and RPBE are single points on those structures, scaled to each one's own volume, and might themselves prefer others. All three share r²SCAN's corrections for a denser k-mesh and for elastic images. Against five measured pairs of substitutional metals in Cu and Ag, r²SCAN's mean error is 0.03 eV (29%), and it missed our mark on their differences, so close members may be out of order. It binds six measured pairs with interstitial guests in Nb and Ta 8 to 80% too weakly, which met our mark for two interstitials, and missed it for an interstitial with a substitutional guest. Compounds haven't been checked. In three tests in Al and Cu, a larger cell moved r²SCAN's values by 0.001 to 0.08 eV (2 to 60%)."], "members": [{"member": "Cu, with Al (in place of Cu) and S (in place of Cu)", "note": "r²SCAN's are 2.83 Å apart.", "r²SCAN": -0.112, "PBEsol": -0.074, "RPBE": -0.039}, {"member": "Mo, with Al (in place of Mo) and S (in place of Mo)", "note": "r²SCAN's are 3.07 Å apart. Its own record lists doubts.", "r²SCAN": -0.126, "PBEsol": -0.099, "RPBE": -0.115}, {"member": "Ru, with Al (in place of Ru) and S (in place of Ru)", "note": "r²SCAN's are 3.02 Å apart. Its own record lists doubts.", "r²SCAN": 0.297, "PBEsol": 0.334, "RPBE": 0.297}], "agreement": {"margin": 0.02, "all methods": {"on_each_member's_sign": {"agree": 3, "disagree": 0}, "on_each_pair's_order": {"agree": 2, "disagree": 0, "too_close_to_tell": 1}}, "PBEsol against r²SCAN": {"on_each_member's_sign": {"agree": 3, "disagree": 0}, "on_each_pair's_order": {"agree": 2, "disagree": 0, "too_close_to_tell": 1}, "mean_difference": 0.034, "mean_absolute_difference_as_percent_of_the_mean_size": 19.1, "mean_absolute_difference_in_changes_between_members_as_percent_of_their_mean_size": 2.6}, "RPBE against r²SCAN": {"on_each_member's_sign": {"agree": 3, "disagree": 0}, "on_each_pair's_order": {"agree": 2, "disagree": 0, "too_close_to_tell": 1}, "mean_difference": 0.028, "mean_absolute_difference_as_percent_of_the_mean_size": 15.7, "mean_absolute_difference_in_changes_between_members_as_percent_of_their_mean_size": 17.3}}}]}